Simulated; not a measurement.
{"formula": "LiAlO2", "space_group": "P4_12_12", "property": "the elastic constants, and the bulk, shear and Young's moduli, in HSE06+D3", "method": {"name": "small strains in HSE06, starting from the crystal as relaxed in HSE06+D3", "program": "dft", "run_in": "HSE06+D3", "as_run": ["The DFT code strained the relaxed crystal in HSE06+D3. Its stresses are corrected for a coarse k-mesh by runs of r²SCAN+rVV10."], "in_general": "The crystal is relaxed in HSE06, with D3 dispersion if its ground state is in HSE06+D3 or has layers, chains or molecules, and strained slightly along each independent direction, in its magnetic order. Each cell's atoms are relaxed on a coarse k-mesh, and r²SCAN's change of stress on a fine one corrects for that, except in magnetic, correlated or nearly gapless insulators. The moduli are Hill's means at 0 K. The DFT code relaxes the crystal and each strained cell's atoms, and gives the stresses. Our own scripts combine them and fit the constants."}, "notes": ["The DFT code strained the relaxed crystal in HSE06+D3. Its stresses are corrected for a coarse k-mesh by runs of r²SCAN+rVV10."], "structure": {"cell": {"a": 5.101, "c": 6.181}, "sites": [["Li", "4a", 0.1863, 0.1863, 0], ["Al", "4a", 0.8255, 0.8255, 0], ["O", "8b", 0.1678, 0.7934, 0.9804]], "relaxed_in": "HSE06+D3", "starting_structure": "a measured one from the Crystallography Open Database"}, "values": {"bulk_modulus_in_HSE06+D3_in_GPa": 108, "shear_modulus_in_HSE06+D3_in_GPa": 54, "Young's_modulus_in_HSE06+D3_in_GPa": 138}, "notes_on_the_results": {"notes": ["Elastic constants in GPa (atoms relaxed under strains of about 1%, x along a and y in the plane of a and b): C₁₁ = 145, C₁₂ = 84.2, C₁₃ = 80.7, C₃₃ = 195, C₄₄ = 65.7, C₆₆ = 69.9.", "A polycrystal, by Hill's mean: bulk modulus 108 GPa, shear modulus 53.6 GPa, Young's modulus 138 GPa, Poisson's ratio 0.29.", "Held at the hybrid's lattice and not its own, and with its atoms relaxed, r²SCAN+rVV10 gives a bulk modulus of 114 GPa and a shear modulus of 51.4 GPa."]}, "run_times": {"this_calculation": ["r²SCAN+rVV10 relaxation in a fixed cell for the elastic constants, 5 runs (16 atoms, 108 k-points): from 11 s (4 steps) to 57 s (5 steps) on 16 vCPUs (Intel Xeon), summing to 2.8 min.", "HSE06+D3 relaxation in a fixed cell for the elastic constants, 4 runs (16 atoms, 3×3×3 k-mesh): from 7 s to 14 s (both of those: 3 steps) on 16 vCPUs, summing to 41 s.", "r²SCAN+rVV10 single point for the elastic constants, 8 runs (16 atoms): from 5 s (3×3×3 k-mesh) to 18 s (108 k-points) on 4 vCPUs, summing to 85 s.", "Together these used 62 vCPU-minutes."]}}